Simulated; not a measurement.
{"formula": "Ga3AlN4", "space_group": "Cm", "property": "point defect", "of": {"defect": "Mg on Ga's site", "site": ["Ga", "2a", 0.2487, 0, 0.5817]}, "method": {"name": "r²SCAN supercell at one k-point, searched from several starting structures in PBEsol, relaxed in VASP, given its energies by single points in our DFT code, corrected for its size, and set against HSE06's band edges", "program": "VASP 6.6.1 for the supercells' structures, with our DFT code for their energies, our DFT code for the band edges and the permittivity, and pydefect 0.10.1 for the correction", "known_error": "Twenty-four acceptors' levels were 0.26 eV from measured ones on average, and mostly too deep, and localised holes were up to 0.8 eV too deep; formation energies were 0.5 eV off for Schottky and Frenkel pairs, nearly all in halides, and a like calculation of neutral oxygen vacancies was 0.8 eV off. All those tests but the oxygen vacancies' had VASP's energies for the supercells, and not our DFT code's. The cells weren't relaxed again in our DFT code, which would usually change the energies only slightly."}, "notes": ["The remaining notes are on the crystal's structure and ground state.", "The gap in r²SCAN is typically 20 to 30% too narrow, by our tests."], "caution": "Some of these results are doubtful; see the notes after them.", "values": {"host_band_gap_eV": 3.73, "stable_charges": [0, -1], "further_charges_may_be_stable": true, "transition_levels": [{"charges": "0/-1", "above_valence_band_eV": 0.6, "below_conduction_band_eV": 3.12}], "formation_energy_with_fermi_level_at_valence_band_top_eV": {"0": 2.07, "-1": 2.67}, "formation_energy_with_fermi_level_in_mid_gap_eV": 0.81, "growth_for_these_energies": {"favours_the_defect": "most", "chemical_potentials_from_elements_at_0_K_eV": {"Mg": -0.85, "Ga": -0.28}, "in_equilibrium_with": ["N₂ gas at 1000 K and 1 bar", "solid AlN from the Materials Project", "solid Mg₃N₂ from the Materials Project"]}, "unpaired_electrons": {"0": 1, "-1": 0}}, "structure": {"cell": {"a": 11.647, "b": 3.164, "c": 5.477, "beta": 118.05}, "sites": [["Ga", "2a", 0, 0, 0], ["Ga", "2a", 0.2487, 0, 0.5817], ["Ga", "2a", 0.498, 0, 0.4964], ["Al", "2a", 0.7482, 0, 0.0808], ["N", "2a", 0.1908, 0, 0.1837], ["N", "2a", 0.4379, 0, 0.7712], ["N", "2a", 0.6879, 0, 0.6937], ["N", "2a", 0.9332, 0, 0.2651]], "relaxed_in": "r²SCAN", "starting_structure": "an ordered model of a disordered alloy, made by putting other elements into a structure from the Materials Project or the Crystallography Open Database and relaxing it with the learned potential PET-OMat"}, "ground_state": {"method": "r²SCAN", "program": "our DFT code", "energy_above_hull_meV_per_atom": 4, "magnetic_order": "none"}, "notes_on_the_results": {"notes": ["Charges from +1 to −1 were calculated, in a supercell of 72 atoms whose images lie 9.5 Å apart. There, at one mean-value k-point, away from Γ, VASP relaxed eight defect structures with PBEsol, and then, with r²SCAN, the best at each charge that the defect held. A relaxation stops, often at its first step in the second functional, once it is predicted to gain under 4 meV more in the first or 8 meV in the second, and that gain is counted. One that runs out of steps may have up to 50 meV left. The size correction (after Kumagai and Oba) uses a static permittivity of 9.0 to 10.1 by axis. Of three sites it is on the one that is lowest at a charge of −1, by 0.05 and 0.07 eV in PBEsol. Its other charges were started only there, and on another site its levels may differ.", "Aligned by the mean electrostatic potential, HSE06's valence-band top lies 0.59 eV below r²SCAN's, and its conduction-band bottom 0.26 eV above r²SCAN's, whose gap is 2.89 eV with the supercell's settings. Unless it is said below, a deep level stays put while those edges move, so its depth changes by that edge's shift.", "The formation energies and levels are from single points in our DFT code with r²SCAN, at the same k-point, on the structures that VASP relaxed: the perfect cell's and the defect's at a charge of −1, and also as the trapped hole distorts it. The elements' energies are our DFT code's too, as the chemical potentials are. The structures, the spins, the orbitals that decide which states count and the relaxation that follows a capture are VASP's. So are r²SCAN's own gap and band edges above. Any other structure's energy is VASP's, plus the two codes' difference at the nearest of those charges.", "At the level (0/−1) the hole is localised on a single N (one with 1 Al, 2 Ga and 1 Mg neighbours), though it is at the point of spreading. Its energy is taken from the orbital that it empties, in the distorted cell with that orbital filled, since r²SCAN would spread it out, and moves with the valence-band top from r²SCAN to HSE06. In our tests holes that spread this far over their neighbours came out 0.2 to 0.3 eV too deep in a cell of the usual size. It isn't known whether the defect can turn positive, since no starting structure put a second hole into the first one's distortion.", "At a charge of −1, it has 4 N at 2.03 Å, where Ga had 4 N at 1.95 Å. At a charge of 0 the defect has the localised hole. 34% of its orbital is on one N, with 21% in all on two more N nearby. The first N's bond to Al, of 1.85 Å, lengthens by 0.04 Å, its 2 bonds to Ga, of 1.91 Å, lengthen by 0.03 Å, and its bond to Mg, of 2.03 Å, lengthens by 0.09 Å.", "These energies put the crystal 4 meV per atom above its competing phases of other formulas, which is within the functional's error, so it is taken as level with them, which narrows the chemical potentials' range or fixes them.", "The following capture's numbers are only for information, and aren't settled, since the carrier is loosely trapped, and in GaN such a one's emission came out 0.8 eV too low. At a charge of 0 the defect can capture an electron from the conduction-band bottom, which frees 3.12 eV. The atoms then move, by 0.9 amu^½ Å in mass-weighted distance, and give 0.37 eV to phonons, so the emission peaks at 2.75 eV. Of that relaxation, 0.18 eV is the correction for the cell's size, mostly for the ions' polarisation beyond it. The motion and its forces are only those within the cell. By the forces that set off that motion, the phonons' mean energy is 66 meV, and so the Huang–Rhys factor is 5.7. That makes the band 0.37 eV wide at half its height in the cold, and 0.40 eV at 300 K. The two states' parabolas cross 5.0 eV up, which is the classical barrier to capture without light. Any error in HSE06's gap passes into these energies.", "These further numbers aren't settled. A state at a charge of 0 isn't counted, since some of the charge is in a band. If it is counted, then by r²SCAN's own states, at 0 and −1, without the trapped one, (0/−1) lies 0.14 eV above the valence-band top. A carrier in a wide orbital is counted from its band edge there, and moves with it from r²SCAN to HSE06. The energy of so spread a hole depends on the cell. At its one k-point, the perfect crystal's highest filled level lies 0.15 eV below the valence-band top.", "N₂ is taken as no richer than at 1000 K and 1 bar, and all else is at 0 K. With the Fermi level less than 1.06 eV below the conduction-band bottom its energy is below zero, so it would form until it had pushed the Fermi level back.", "Only the nearest neighbours are listed, so longer bonds may be left out. HSE06 often makes so wide a gap too narrow, by a few tenths of an eV or, in the widest, by over 2 eV, so levels may lie further from one edge or both than is given, and one just inside the true gap may be missed. The edges' error also passes into the formation energies of charged states, and of those with a shallow or localised carrier.", "Another form of this crystal is 1 meV per atom lower, so this one may be unstable to a distortion that this supercell can't hold."]}, "run_times": {"this_property": ["Our DFT code, r²SCAN single point, 4 runs: from 7 s (8 atoms, 120 k-points) to 42 s (72 atoms, 1 k-point, charged cell) on 4 vCPUs, summing to 2.1 min.", "Our DFT code, HSE06 single point (8 atoms, 135 k-points): 28 s on 16 vCPUs (AMD EPYC).", "Our DFT code, r²SCAN single point with band energies, 2 runs (8 atoms, 243 k-points): 7 s (bands at 4 k-points) and 20 s (bands at 19 k-points) on 4 vCPUs.", "Our DFT code, r²SCAN DFPT Γ-point phonons, permittivity and Born charges with their ground state (8 atoms, 200 k-points, further k-points of its own for the field's response): 19 s on 16 vCPUs (AMD EPYC).", "pydefect, finite-size charge corrections, 15 runs: 2 to 4 s each on 4 vCPUs, summing to 39 s.", "Its runs, timed or not, include those on the perfect crystal, and any on an element, but not those behind its hull of competing phases."]}}